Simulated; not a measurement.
{"formula": "Ca3Ir2As4", "space_group": "C2/m", "property": "Mössbauer parameters", "of": {"nucleus": "193Ir"}, "method": {"name": "r²SCAN", "program": "dft", "known_error": "These runs use's own PAW data, which differ from the ground state's."}, "notes": ["Spin–orbit coupling is left out, which can move the gradients at and beside Ir. In our tests it moved some heavy elements' by next to nothing, and Bi's in Bi₂Se₃ by over half."], "values": {"sites": {"Ir": {"isomer_shift_mm_per_s": -0.44, "quadrupole_splitting_mm_per_s": 1.18, "Vzz_1e21_V_per_m2": 7.12, "asymmetry": 0.7, "Vzz_axis": "at 65° to its shortest bond (to As)"}}}, "structure": {"cell": {"a": 11.388, "b": 4.265, "c": 8.623, "beta": 113.78}, "sites": [["Ca", "2a", 0, 0, 0], ["Ca", "4i", 0.3751, 0, 0.2863], ["Ir", "4i", 0.3085, 0, 0.6223], ["As", "4i", 0.0942, 0, 0.3905], ["As", "4i", 0.3009, 0, 0.9035]], "relaxed_in": "r²SCAN", "starting_structure": "a calculated one from the Alexandria database"}, "ground_state": {"method": "r²SCAN", "program": "dft", "energy_above_hull_meV_per_atom": 100, "magnetic_order": "none"}, "notes_on_the_results": {"notes": ["The parameters are for atoms at rest. Velocities are for the γ ray of 73 keV. The splitting has the sign of eQVzz, for the ground level's tabulated quadrupole moment Q of +751 mb (Stone, IAEA, INDC(NDS)-0833, 2021).", "By Löwdin's projections in the DFT code, Ir's d orbitals hold 8.09 electrons, and dxy + dx²−y² − (dxz + dyz)/2 − dz² is −0.05, with z along the axis of Vzz. These counts move charge from anions to cations, so they compare only between sites with like neighbours, and to about 0.03 electron. A positive imbalance makes Vzz more positive, but uneven p orbitals, which aren't counted, often outweigh it.", "The isomer shift is against Ir metal, from the density at the nucleus by a straight line that is fitted to the measured shifts of 7 sites. So few sites make the known error itself unsure, and five of them are complex ions, which we calculated in salts of our own choice."]}, "run_times": {"this_property": ["r²SCAN single point with electric field gradients (9 atoms, 2,160 k-points): 78 s on 16 vCPUs (Intel Xeon).", "r²SCAN single point with electric field gradients on a coarser k-mesh as a check (9 atoms, 972 k-points): 2.7 min on 4 vCPUs (Intel Xeon).", "r²SCAN single point (9 atoms, 480 k-points): 14 s on 16 vCPUs (AMD EPYC).", "Together these used 35 vCPU-minutes."]}}